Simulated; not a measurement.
{"formula": "Cu2B2SeS3", "space_group": "C2", "property": "spin–orbit splittings at the band edges", "method": {"name": "r²SCAN with spin–orbit coupling", "program": "dft", "known_error": "In our tests on 11 semiconductors with no atom heavier than tellurium, r²SCAN's split-off energies were typically 5% under the measured ones (in Carrier and Wei, arXiv:cond-mat/0403409), while its gaps are usually too narrow, and its spin splittings have had only one test against measurement (Sakano et al., arXiv:1205.3005)."}, "notes": ["The bands, and so the gap, were made self-consistent with spin–orbit coupling, with no atom moved.", "The remaining notes are on the crystal's structure and ground state.", "r²SCAN puts Cu's and Ag's filled d levels too high, so such a compound's gap is typically 0.6 to 1.1 eV too narrow, and can close."], "values": {"r²SCAN_gap_without_the_coupling_eV": 1.8, "r²SCAN_gap_with_the_coupling_eV": 1.8, "valence_top_at": "Γ", "conduction_bottom_at": "Γ", "valence_spin_splitting_meV": 4, "valence_spin_splitting_coefficient_α_eV_Å": 0.15, "conduction_spin_splitting_meV": 0, "conduction_spin_splitting_coefficient_α_eV_Å": "under 0.05"}, "structure": {"cell": {"a": 10.437, "b": 5.014, "c": 5.115, "beta": 118.37}, "sites": [["Cu", "4c", 0.1335, 0, 0.8729], ["B", "4c", 0.1284, 0.5226, 0.388], ["Se", "2a", 0, 0.3104, 0], ["S", "2b", 0, 0.7169, 0.5], ["S", "4c", 0.2499, 0.7674, 0.3059]], "relaxed_in": "r²SCAN", "starting_structure": "a calculated one from the Open Quantum Materials Database"}, "ground_state": {"method": "r²SCAN", "program": "dft", "energy_above_hull_meV_per_atom": 21, "magnetic_order": "none"}, "notes_on_the_results": {"notes": ["Without the coupling, neither edge is a threefold level that lies clear of the other bands, so no split-off energy is given.", "Spins at the valence edge: the band's two branches lie 4.4 meV apart. The edge lies 0.022 Å⁻¹ from Γ, where time reversal makes them meet, and under 1 meV higher than the band there. Near Γ they part by 2αk, with a linear coefficient α of 0.15 eV Å roughly along [0 0 1], 0.11 along [0 1 0], and next to nothing at right angles to both. The spins turn the opposite way to k as k goes round the point, in Dresselhaus's pattern. Their component along any one axis makes up at most 63% of their squared length, with each direction of k weighted by its splitting squared.", "Spins at the conduction edge: the band's two branches lie within 1 meV of each other. Near Γ they have no splitting that is linear in k, or one with a coefficient under 0.05 eV Å."]}, "run_times": {"this_property": ["r²SCAN+SOC single point with band energies (8 atoms, 75 k-points, with a search for the band edges): 71 s on 16 vCPUs (AMD EPYC)."]}}